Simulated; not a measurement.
{"material": "amorphous Sn₆₀Zn₂₇In₁₃ oxide", "family": "amorphous oxide semiconductors", "design": {"base": "Sn", "second": "In", "second_percent": 13, "third": "Zn", "third_percent": 27, "fourth": null, "fourth_percent": 0}, "nominal_atomic_percent": {"In": 4.88, "O": 62.48, "Sn": 22.51, "Zn": 10.13}, "method": "One cell of this glass, which learned potentials quenched from the melt and DFT then relaxed. One cell's values scatter about the glass's. Springs kept the hot anions from pairing. So fast a quench leaves more disorder than a real glass has, and the composition may really crystallise or unmix. VASP then calculated the cells in r²SCAN+rVV10 at one k-point, without spin. A cell counts as relaxed if no force is over 0.15 eV/Å. A learned potential proposes how the ions follow a strain or a field, and directions in which it slides are pinned. That can leave one cell's modulus a fifth too high. The moduli are Voigt's averages, an upper bound. Neighbours are counted within 1.32 times the cation's usual distance to its three nearest anions, and their means are over the cations. The mean bond length averages each kind of bond's median. The formation energy is from the elements' crystals and molecules, whose runs had their own cutoff and k-meshes, with no correction. The electrons' responses are plain r²SCAN's. ε∞ is from our DFT code, by perturbation theory on a 3×3×3 mesh, with the cells as VASP had relaxed them. The ions' part of κ is VASP's, with Born charges from a finite field at one k-point. The spectrum is VASP's, of independent electrons on a 3×3×3 mesh, with the empty bands raised by HSE06's shift. Tauc's line is fitted where α is 30,000 to 200,000 per cm, and no gap is given where it ends well below the cells' lowest transitions. The index is at 633 nm, from our DFT code's ε∞, with that spectrum's dispersion.", "check_against_measurements": {"summary": "Against measurements on dense films and bulk glasses of oxides and oxynitrides, this method's mean error, and its root-mean-square error in a change, were: density 1% low and 5% (45 cases); Young's modulus 18% low and 21% (29 cases); index 1% high and 3% (34 cases); dielectric constant κ 3% low and 37% (76 cases); Tauc gap 13% low and 23% (31 cases, and 1 with no value). Over amorphous materials of all sorts, they were 1% high and 2% for 50 bond lengths, and 1% high and 13% for 53 coordination numbers. No formation energy or thermal conductivity was compared. Those cases had ε∞ from VASP's finite field at one k-point, so the index and κ with our DFT code's ε∞ haven't been compared with measurements.", "properties": {"density": {"bar": "met", "least_change_taken_as_resolved": "12%"}, "Young's modulus": {"bar": "missed, with an error in a change of 21% (23% among films), against a bar of 11% and 64% for predicting no change", "least_change_taken_as_resolved": "26%"}, "refractive index": {"bar": "missed, with an error in a change of 4.1% among films, against a bar of 3.5% and 19% for predicting no change", "least_change_taken_as_resolved": "7%"}, "dielectric constant κ": {"bar": "missed, with an error in a change of 37% (45% among films), against a bar of 15% and 90% for predicting no change", "least_change_taken_as_resolved": "57%"}, "mean bond length": {"bar": "missed, with an error in a change of 2.7% among films, against a bar of 2% and 22% for predicting no change", "least_change_taken_as_resolved": "4%"}, "mean coordination number": {"bar": "missed, with an error in a change of 13% (15% among films), against a bar of 10% and 69% for predicting no change", "least_change_taken_as_resolved": "17%"}}}, "atoms_in_the_cell": {"In": 6, "O": 63, "Sn": 22, "Zn": 10}, "density_g_per_cm3": 6.465, "youngs_modulus_gpa": 127.955, "mean_coordination": 5.368, "mean_bond_length_angstrom": 2.071, "formation_energy_ev_per_atom": -1.73, "static_dielectric_constant": 13.801, "refractive_index": 2.142, "bulk_modulus_gpa": 112.301, "shear_modulus_gpa": 48.834, "electronic_dielectric_constant": 4.328, "hse06_gap_between_levels_at_gamma_ev": 2.045, "failures": [], "structure_from_the_learned_potential": {"cubic_cell_side_angstrom": 10.854, "positions_angstrom": {"In": [[6.498, 9.97, 0.007], [0.85, 5.915, 7.695], [9.189, 7.589, 9.771], [8.718, 0.607, 6.185], [6.665, 8.394, 7.231], [1.899, 4.765, 2.577]], "O": [[5.627, 8.072, 0.772], [6.884, 7.3, 3.29], [5.428, 1.826, 3.474], [4.422, 9.179, 3.054], [9.185, 3.087, 9.575], [9.14, 8.001, 4.823], [10.003, 1.232, 7.92], [3.214, 3.848, 9.842], [6.981, 4.584, 9.828], [6.825, 1.223, 9.596], [8.394, 9.583, 7.181], [9.404, 8.506, 2.432], [0.556, 2.48, 0.08], [4.336, 3.051, 6.455], [1.745, 1.998, 6.739], [9.532, 4.67, 1.144], [0.771, 3.784, 8.521], [2.168, 9.933, 8.39], [7.173, 7.108, 8.98], [4.427, 8.199, 7.159], [5.615, 2.88, 0.575], [8.13, 0.091, 4.288], [2.341, 9.577, 5.28], [1.743, 9.382, 2.456], [7.409, 10.221, 1.988], [1.284, 5.167, 0.558], [0.124, 7.79, 0.285], [0.343, 3.324, 3.067], [5.652, 5.491, 1.64], [8.183, 6.844, 0.599], [9.974, 5.724, 9.029], [6.769, 1.351, 6.566], [3.107, 6.586, 1.729], [2.598, 4.197, 4.465], [7.772, 6.647, 6.49], [4.165, 6.885, 4.522], [2.499, 1.003, 1.128], [8.173, 3.836, 6.999], [9.965, 2.222, 5.475], [0.16, 10.438, 10.637], [10.697, 10.317, 5.693], [1.812, 1.248, 3.975], [2.972, 8.918, 10.767], [8.46, 9.458, 10.401], [5.739, 9.769, 8.815], [10.579, 8.381, 8.42], [8.89, 5.337, 3.739], [0.431, 6.353, 2.988], [10.491, 0.28, 2.589], [4.842, 0.243, 0.576], [4.343, 0.126, 6.46], [5.772, 4.62, 4.254], [4.649, 6.282, 9.78], [0.478, 7.16, 6.113], [2.819, 5.131, 7.144], [6.205, 9.091, 5.254], [7.576, 2.921, 2.117], [3.907, 1.605, 8.947], [0.192, 4.486, 6.02], [8.865, 1.176, 0.482], [2.104, 6.887, 9.164], [5.441, 5.498, 7.057], [3.519, 3.613, 1.749]], "Sn": [[0.906, 10.342, 4.006], [2.89, 3.172, 7.921], [10.648, 4.315, 10.378], [3.804, 2.169, 0.146], [6.381, 6.346, 10.786], [10.016, 8.61, 6.489], [7.507, 2.728, 10.749], [4.219, 4.898, 5.524], [7.257, 5.289, 7.892], [5.607, 0.823, 8.053], [1.052, 2.82, 4.96], [9.392, 6.487, 2.116], [7.753, 9.048, 3.799], [4.208, 8.932, 5.229], [10.236, 1.249, 9.866], [5.498, 3.606, 2.498], [1.19, 8.852, 9.753], [3.394, 10.085, 1.504], [4.972, 7.23, 2.579], [2.998, 5.753, 10.661], [9.992, 3.202, 7.288], [9.414, 10.114, 1.209]], "Zn": [[10.42, 6.035, 4.831], [3.882, 9.256, 8.863], [4.005, 6.519, 7.967], [5.155, 1.616, 5.337], [1.33, 7.639, 1.826], [7.156, 1.089, 2.946], [2.322, 0.098, 6.762], [0.864, 1.711, 1.922], [9.271, 3.576, 2.814], [7.283, 5.954, 4.725]]}}, "structure_relaxed_by_dft": {"cubic_cell_side_angstrom": 10.842, "positions_angstrom": {"In": [[6.489, 9.957, 0.006], [0.855, 5.917, 7.677], [9.173, 7.583, 9.756], [8.711, 0.614, 6.175], [6.652, 8.384, 7.23], [1.896, 4.763, 2.572]], "O": [[5.619, 8.063, 0.78], [6.88, 7.282, 3.286], [5.4, 1.817, 3.46], [4.421, 9.173, 3.064], [9.168, 3.084, 9.561], [9.137, 8.006, 4.807], [9.992, 1.232, 7.901], [3.217, 3.856, 9.831], [6.976, 4.578, 9.816], [6.823, 1.237, 9.576], [8.377, 9.579, 7.177], [9.396, 8.49, 2.42], [0.561, 2.471, 0.059], [4.337, 3.048, 6.461], [1.74, 2.004, 6.736], [9.521, 4.653, 1.145], [0.779, 3.787, 8.51], [2.158, 9.94, 8.389], [7.157, 7.11, 8.976], [4.419, 8.191, 7.157], [5.602, 2.882, 0.565], [8.108, 0.096, 4.285], [2.322, 9.549, 5.285], [1.749, 9.369, 2.464], [7.396, 10.201, 1.983], [1.276, 5.159, 0.55], [0.115, 7.781, 0.279], [0.355, 3.31, 3.055], [5.646, 5.48, 1.643], [8.173, 6.824, 0.595], [9.941, 5.713, 8.997], [6.763, 1.357, 6.559], [3.105, 6.572, 1.733], [2.605, 4.192, 4.461], [7.806, 6.648, 6.495], [4.159, 6.873, 4.529], [2.486, 0.991, 1.117], [8.18, 3.833, 6.972], [9.964, 2.225, 5.446], [0.151, 10.425, 10.624], [10.674, 10.31, 5.697], [1.825, 1.228, 3.981], [2.97, 8.907, 10.754], [8.45, 9.454, 10.381], [5.735, 9.764, 8.81], [10.567, 8.371, 8.409], [8.879, 5.326, 3.738], [0.428, 6.34, 2.982], [10.481, 0.275, 2.589], [4.841, 0.247, 0.58], [4.339, 0.115, 6.447], [5.77, 4.613, 4.251], [4.641, 6.282, 9.771], [0.488, 7.167, 6.102], [2.826, 5.132, 7.136], [6.199, 9.067, 5.248], [7.56, 2.919, 2.12], [3.897, 1.602, 8.944], [0.208, 4.488, 6.002], [8.85, 1.177, 0.489], [2.094, 6.887, 9.152], [5.466, 5.494, 7.046], [3.507, 3.594, 1.76]], "Sn": [[0.896, 10.323, 4.008], [2.89, 3.173, 7.918], [10.631, 4.309, 10.36], [3.79, 2.169, 0.149], [6.369, 6.338, 10.778], [9.995, 8.597, 6.487], [7.498, 2.728, 10.744], [4.222, 4.896, 5.523], [7.281, 5.286, 7.889], [5.599, 0.823, 8.045], [1.068, 2.815, 4.942], [9.377, 6.47, 2.114], [7.739, 9.039, 3.789], [4.198, 8.93, 5.233], [10.21, 1.244, 9.851], [5.487, 3.598, 2.496], [1.184, 8.848, 9.741], [3.399, 10.073, 1.507], [4.966, 7.217, 2.589], [2.986, 5.76, 10.646], [10.0, 3.203, 7.263], [9.404, 10.099, 1.208]], "Zn": [[10.413, 6.04, 4.825], [3.876, 9.252, 8.863], [4.006, 6.512, 7.959], [5.156, 1.615, 5.327], [1.325, 7.636, 1.828], [7.135, 1.083, 2.937], [2.309, 0.103, 6.752], [0.855, 1.706, 1.909], [9.261, 3.56, 2.835], [7.279, 5.943, 4.736]]}}, "run_times": ["r²SCAN response to a field in our DFT code, 4 runs (96 to 101 atoms): 26 to 34 s each on one H100."]}